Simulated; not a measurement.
{"material": "amorphous Sm₀.₉Ga₀.₁O₁.₅ on GaN", "family": "amorphous insulators on GaN and silicon carbide", "design": {"channel": "GaN", "host": "Sm", "guest": "Ga", "share": 0.1, "nitrogen": 0}, "what": "one periodic stack of amorphous Sm₀.₉Ga₀.₁O₁.₅ and GaN(0001), with two interfaces", "formula": "Ga124Sm36H18N120O69", "method": "Quenched from the melt with the learned potential PET-MAD, and partly relaxed in r²SCAN (our DFT code) with the channel's inner planes held. The barriers use this stack's line-up, HSE06 edges for the channel, and dielectric-dependent PBE0 edges for the vibrating glass. The channel is two mirrored halves, whose backs are capped with hydrogen and face each other across a gap.", "check_against_measurements": {"summary": "Barriers for holes were compared with 18 photoemission values from three groups, mostly of simple oxides on GaN. A change of insulator within one group's values was 0.63 eV off, against 1.03 eV for predicting no change, but among the metal oxides alone it was hardly better than predicting no change. Barriers for electrons failed the same check (1.6 eV off, no better than no change), and oxynitrides, the interface's own dipole and the other properties are unchecked.", "properties": {"barrier for holes": {"bar": "missed, with an error in a change of 0.63 eV, where 0.5 was allowed and predicting no change gives 1.03", "least_change_taken_as_resolved": "0.65 eV"}}, "failed": {"barrier for electrons": "an error in a change of 1.63 eV, against a bar of 0.50 and 1.60 for predicting no change"}}, "known_limit": "Against 12 measured cases on GaN and SiC, ten of this method's conduction edges were within about 0.8 eV, as often high as low. MgO's was about 3 eV too low, and that of an oxide of Al and Ti 1.5 eV too high. So a change in the barrier for electrons between insulators was no better than predicting none. Where our DFT code holds a lanthanide's 4f shell in the core, it uses pslibrary's PAW files with an added f projector. That projector was set by agreement with VASP, so a repeat in VASP isn't wholly independent.", "caveats": ["The learned potential treated Sm as Y. DFT has Sm with its 4f shell in the core, so the edges leave out any 4f levels.", "By our own rule, a cell is partly crystallised if its cations' strongest Bragg peak is over half a perfect crystal's. Glassy ones have 0.15 to 0.4 of it, and some lie between.", "The hybrid's gaps of these glasses can miss those of real films by about 2 eV either way. Silica's is 9.9 eV against a measured 8.9 (Afanas'ev and Stesmans, 2000), and MgO's barriers on GaN are 2.3 eV for holes and 0.1 for electrons, against a measured 1.2 and 2.8 (Supardan and colleagues, 2019)."], "quench_ps": 13.8, "partly_crystallised": false, "strongest_bragg_peak_of_the_cations": 0.376, "barriers_ev": {"electrons": 1.402, "holes": 0.746}, "r2scan_gap_at_one_k_point_ev": 2.344, "largest_force_left_ev_angstrom": 0.134, "structure_from_learned_potential": {"lattice_angstrom": [[9.567, 5.524, 0.0], [-9.567, 5.524, 0.0], [0.0, 0.0, 45.541]], "sites_fractional": [["Ga", 0.0012, 0.5001, 0.6088], ["Ga", 0.17, 0.834, 0.6156], ["Ga", 0.0025, 0.0032, 0.6173], ["Ga", 0.1729, 0.3377, 0.6165], ["Ga", 0.3326, 0.6627, 0.6161], ["Ga", 0.3347, 0.1698, 0.6184], ["Ga", 0.5057, 0.5019, 0.6151], ["Ga", 0.6667, 0.8322, 0.6066], ["Ga", 0.5053, 0.0045, 0.6197], ["Ga", 0.6684, 0.3335, 0.6184], ["Ga", 0.8434, 0.6726, 0.6151], ["Ga", 0.8304, 0.1642, 0.6196], ["N", 0.1685, 0.6661, 0.6006], ["N", 0.3389, 0.0028, 0.6032], ["N", 0.1669, 0.1684, 0.6023], ["N", 0.3384, 0.5013, 0.601], ["N", 0.4993, 0.8343, 0.602], ["N", 0.5043, 0.3341, 0.6024], ["N", 0.6742, 0.6687, 0.6004], ["N", 0.8344, 0.0024, 0.6021], ["N", 0.6695, 0.168, 0.6033], ["N", 0.8336, 0.4998, 0.6014], ["N", 0.0066, 0.8404, 0.6013], ["N", 0.9982, 0.3298, 0.6029], ["Ga", 0.1681, 0.6681, 0.558], ["Ga", 0.3348, 0.0015, 0.5602], ["Ga", 0.1675, 0.1667, 0.5598], ["Ga", 0.3338, 0.4998, 0.5589], ["Ga", 0.4976, 0.8342, 0.5585], ["Ga", 0.5002, 0.3323, 0.5598], ["Ga", 0.6672, 0.6647, 0.5576], ["Ga", 0.8363, 0.003, 0.5586], ["Ga", 0.6668, 0.1667, 0.5603], ["Ga", 0.8312, 0.4991, 0.5584], ["Ga", 0.0013, 0.835, 0.5591], ["Ga", 0.9997, 0.3308, 0.559], ["N", 0.0, 0.5, 0.545], ["N", 0.1667, 0.8333, 0.545], ["N", 0.0, 0.0, 0.545], ["N", 0.1667, 0.3333, 0.545], ["N", 0.3333, 0.6667, 0.545], ["N", 0.3333, 0.1667, 0.545], ["N", 0.5, 0.5, 0.545], ["N", 0.6667, 0.8333, 0.545], ["N", 0.5, 0.0, 0.545], ["N", 0.6667, 0.3333, 0.545], ["N", 0.8333, 0.6667, 0.545], ["N", 0.8333, 0.1667, 0.545], ["Ga", 0.0, 0.5, 0.502], ["Ga", 0.1667, 0.8333, 0.502], ["Ga", 0.0, 0.0, 0.502], ["Ga", 0.1667, 0.3333, 0.502], ["Ga", 0.3333, 0.6667, 0.502], ["Ga", 0.3333, 0.1667, 0.502], ["Ga", 0.5, 0.5, 0.502], ["Ga", 0.6667, 0.8333, 0.502], ["Ga", 0.5, 0.0, 0.502], ["Ga", 0.6667, 0.3333, 0.502], ["Ga", 0.8333, 0.6667, 0.502], ["Ga", 0.8333, 0.1667, 0.502], ["N", 0.1667, 0.6667, 0.488], ["N", 0.3333, 1.0, 0.488], ["N", 0.1667, 0.1667, 0.488], ["N", 0.3333, 0.5, 0.488], ["N", 0.5, 0.8333, 0.488], ["N", 0.5, 0.3333, 0.488], ["N", 0.6667, 0.6667, 0.488], ["N", 0.8333, 1.0, 0.488], ["N", 0.6667, 0.1667, 0.488], ["N", 0.8333, 0.5, 0.488], ["N", 0.0, 0.8333, 0.488], ["N", 1.0, 0.3333, 0.488], ["Ga", 0.1667, 0.6667, 0.445], ["Ga", 0.3333, 1.0, 0.445], ["Ga", 0.1667, 0.1667, 0.445], ["Ga", 0.3333, 0.5, 0.445], ["Ga", 0.5, 0.8333, 0.445], ["Ga", 0.5, 0.3333, 0.445], ["Ga", 0.6667, 0.6667, 0.445], ["Ga", 0.8333, 1.0, 0.445], ["Ga", 0.6667, 0.1667, 0.445], ["Ga", 0.8333, 0.5, 0.445], ["Ga", 0.0, 0.8333, 0.445], ["Ga", 1.0, 0.3333, 0.445], ["N", 0.0, 0.5, 0.431], ["N", 0.1667, 0.8333, 0.431], ["N", 0.0, 0.0, 0.431], ["N", 0.1667, 0.3333, 0.431], ["N", 0.3333, 0.6667, 0.431], ["N", 0.3333, 0.1667, 0.431], ["N", 0.5, 0.5, 0.431], ["N", 0.6667, 0.8333, 0.431], ["N", 0.5, 0.0, 0.431], ["N", 0.6667, 0.3333, 0.431], ["N", 0.8333, 0.6667, 0.431], ["N", 0.8333, 0.1667, 0.431], ["Ga", 0.0, 0.5, 0.388], ["Ga", 0.1667, 0.8333, 0.388], ["Ga", 0.0, 0.0, 0.388], ["Ga", 0.1667, 0.3333, 0.388], ["Ga", 0.3333, 0.6667, 0.388], ["Ga", 0.3333, 0.1667, 0.388], ["Ga", 0.5, 0.5, 0.388], ["Ga", 0.6667, 0.8333, 0.388], ["Ga", 0.5, 0.0, 0.388], ["Ga", 0.6667, 0.3333, 0.388], ["Ga", 0.8333, 0.6667, 0.388], ["Ga", 0.8333, 0.1667, 0.388], ["N", 0.1667, 0.6667, 0.3739], ["N", 0.3333, 1.0, 0.3739], ["N", 0.1667, 0.1667, 0.3739], ["N", 0.3333, 0.5, 0.3739], ["N", 0.5, 0.8333, 0.3739], ["N", 0.5, 0.3333, 0.3739], ["N", 0.6667, 0.6667, 0.3739], ["N", 0.8333, 1.0, 0.3739], ["N", 0.6667, 0.1667, 0.3739], ["N", 0.8333, 0.5, 0.3739], ["N", 0.0, 0.8333, 0.3739], ["N", 1.0, 0.3333, 0.3739], ["H", 0.3333, 1.0, 0.3515], ["H", 0.1667, 0.1667, 0.3515], ["H", 0.3333, 0.5, 0.3515], ["H", 0.5, 0.8333, 0.3515], ["H", 0.6667, 0.6667, 0.3515], ["H", 0.6667, 0.1667, 0.3515], ["H", 0.8333, 0.5, 0.3515], ["H", 0.0, 0.8333, 0.3515], ["H", 1.0, 0.3333, 0.3515], ["Ga", 0.0008, 0.5052, 0.0032], ["Ga", 0.1774, 0.8363, 0.9989], ["Ga", 0.9993, 0.9915, 0.9984], ["Ga", 0.1681, 0.3319, 0.0023], ["Ga", 0.3317, 0.6636, 0.9995], ["Ga", 0.3318, 0.1683, 0.9995], ["Ga", 0.5001, 0.4996, 0.9996], ["Ga", 0.668, 0.836, 0.9982], ["Ga", 0.5049, 0.0025, 0.9986], ["Ga", 0.6645, 0.3345, 0.0036], ["Ga", 0.8364, 0.666, 0.999], ["Ga", 0.8407, 0.1732, 0.0025], ["N", 0.1705, 0.6693, 0.0148], ["N", 0.34, 0.0052, 0.0134], ["N", 0.1627, 0.162, 0.0139], ["N", 0.3342, 0.4997, 0.0145], ["N", 0.5003, 0.8334, 0.0128], ["N", 0.495, 0.3337, 0.0152], ["N", 0.6696, 0.6692, 0.0127], ["N", 0.836, 0.0003, 0.0132], ["N", 0.6692, 0.1666, 0.0145], ["N", 0.8327, 0.5019, 0.0156], ["N", 0.0051, 0.8296, 0.0135], ["N", 0.0055, 0.3391, 0.0157], ["Ga", 0.168, 0.6679, 0.0572], ["Ga", 0.3343, 0.0008, 0.0564], ["Ga", 0.166, 0.1653, 0.0568], ["Ga", 0.3339, 0.5005, 0.0571], ["Ga", 0.5003, 0.8336, 0.0562], ["Ga", 0.4982, 0.3334, 0.0574], ["Ga", 0.6674, 0.6671, 0.0562], ["Ga", 0.8339, 0.9992, 0.0565], ["Ga", 0.6663, 0.1657, 0.0573], ["Ga", 0.8334, 0.5011, 0.0578], ["Ga", 0.0009, 0.8326, 0.0564], ["Ga", 0.001, 0.3342, 0.058], ["N", 0.0, 0.5, 0.0711], ["N", 0.1667, 0.8333, 0.0711], ["N", 0.0, 0.0, 0.0711], ["N", 0.1667, 0.3333, 0.0711], ["N", 0.3333, 0.6667, 0.0711], ["N", 0.3333, 0.1667, 0.0711], ["N", 0.5, 0.5, 0.0711], ["N", 0.6667, 0.8333, 0.0711], ["N", 0.5, 0.0, 0.0711], ["N", 0.6667, 0.3333, 0.0711], ["N", 0.8333, 0.6667, 0.0711], ["N", 0.8333, 0.1667, 0.0711], ["Ga", 0.0, 0.5, 0.1141], ["Ga", 0.1667, 0.8333, 0.1141], ["Ga", 0.0, 0.0, 0.1141], ["Ga", 0.1667, 0.3333, 0.1141], ["Ga", 0.3333, 0.6667, 0.1141], ["Ga", 0.3333, 0.1667, 0.1141], ["Ga", 0.5, 0.5, 0.1141], ["Ga", 0.6667, 0.8333, 0.1141], ["Ga", 0.5, 0.0, 0.1141], ["Ga", 0.6667, 0.3333, 0.1141], ["Ga", 0.8333, 0.6667, 0.1141], ["Ga", 0.8333, 0.1667, 0.1141], ["N", 0.1667, 0.6667, 0.1281], ["N", 0.3333, 1.0, 0.1281], ["N", 0.1667, 0.1667, 0.1281], ["N", 0.3333, 0.5, 0.1281], ["N", 0.5, 0.8333, 0.1281], ["N", 0.5, 0.3333, 0.1281], ["N", 0.6667, 0.6667, 0.1281], ["N", 0.8333, 1.0, 0.1281], ["N", 0.6667, 0.1667, 0.1281], ["N", 0.8333, 0.5, 0.1281], ["N", 0.0, 0.8333, 0.1281], ["N", 1.0, 0.3333, 0.1281], ["Ga", 0.1667, 0.6667, 0.1711], ["Ga", 0.3333, 1.0, 0.1711], ["Ga", 0.1667, 0.1667, 0.1711], ["Ga", 0.3333, 0.5, 0.1711], ["Ga", 0.5, 0.8333, 0.1711], ["Ga", 0.5, 0.3333, 0.1711], ["Ga", 0.6667, 0.6667, 0.1711], ["Ga", 0.8333, 1.0, 0.1711], ["Ga", 0.6667, 0.1667, 0.1711], ["Ga", 0.8333, 0.5, 0.1711], ["Ga", 0.0, 0.8333, 0.1711], ["Ga", 1.0, 0.3333, 0.1711], ["N", 0.0, 0.5, 0.1851], ["N", 0.1667, 0.8333, 0.1851], ["N", 0.0, 0.0, 0.1851], ["N", 0.1667, 0.3333, 0.1851], ["N", 0.3333, 0.6667, 0.1851], ["N", 0.3333, 0.1667, 0.1851], ["N", 0.5, 0.5, 0.1851], ["N", 0.6667, 0.8333, 0.1851], ["N", 0.5, 0.0, 0.1851], ["N", 0.6667, 0.3333, 0.1851], ["N", 0.8333, 0.6667, 0.1851], ["N", 0.8333, 0.1667, 0.1851], ["Ga", 0.0, 0.5, 0.2281], ["Ga", 0.1667, 0.8333, 0.2281], ["Ga", 0.0, 0.0, 0.2281], ["Ga", 0.1667, 0.3333, 0.2281], ["Ga", 0.3333, 0.6667, 0.2281], ["Ga", 0.3333, 0.1667, 0.2281], ["Ga", 0.5, 0.5, 0.2281], ["Ga", 0.6667, 0.8333, 0.2281], ["Ga", 0.5, 0.0, 0.2281], ["Ga", 0.6667, 0.3333, 0.2281], ["Ga", 0.8333, 0.6667, 0.2281], ["Ga", 0.8333, 0.1667, 0.2281], ["N", 0.1667, 0.6667, 0.2422], ["N", 0.3333, 1.0, 0.2422], ["N", 0.1667, 0.1667, 0.2422], ["N", 0.3333, 0.5, 0.2422], ["N", 0.5, 0.8333, 0.2422], ["N", 0.5, 0.3333, 0.2422], ["N", 0.6667, 0.6667, 0.2422], ["N", 0.8333, 1.0, 0.2422], ["N", 0.6667, 0.1667, 0.2422], ["N", 0.8333, 0.5, 0.2422], ["N", 0.0, 0.8333, 0.2422], ["N", 1.0, 0.3333, 0.2422], ["H", 0.3333, 1.0, 0.2646], ["H", 0.1667, 0.1667, 0.2646], ["H", 0.3333, 0.5, 0.2646], ["H", 0.5, 0.8333, 0.2646], ["H", 0.6667, 0.6667, 0.2646], ["H", 0.6667, 0.1667, 0.2646], ["H", 0.8333, 0.5, 0.2646], ["H", 0.0, 0.8333, 0.2646], ["H", 1.0, 0.3333, 0.2646], ["O", 0.7726, 0.1474, 0.79], ["O", 0.6569, 0.8477, 0.8389], ["Sm", 0.0298, 0.2016, 0.6846], ["O", 0.9045, 0.5662, 0.8418], ["Sm", 0.2444, 0.3428, 0.7577], ["O", 0.1038, 0.9731, 0.8976], ["O", 0.5924, 0.9475, 0.8944], ["O", 0.5041, 0.7385, 0.7002], ["O", 0.7932, 0.4573, 0.7214], ["O", 0.4248, 0.1345, 0.8911], ["O", 0.6224, 0.3333, 0.8515], ["Sm", 0.9709, 0.2761, 0.8111], ["O", 0.5789, 0.27, 0.7851], ["O", 0.2228, 0.7958, 0.8979], ["Sm", 0.2614, 0.9566, 0.8628], ["Sm", 0.0586, 0.2965, 0.876], ["O", 0.5429, 0.206, 0.7239], ["Sm", 0.4311, 0.3335, 0.8718], ["O", 0.525, 0.9993, 0.6596], ["Sm", 0.5835, 0.646, 0.8041], ["O", 0.5367, 0.5372, 0.654], ["O", 0.0492, 0.9037, 0.8379], ["Sm", 0.6224, 0.4376, 0.752], ["O", 0.3288, 0.1876, 0.6572], ["O", 0.4343, 0.9545, 0.7674], ["O", 0.1659, 0.8104, 0.6549], ["Sm", 0.3388, 0.8315, 0.6817], ["O", 0.0029, 0.7372, 0.7241], ["O", 0.2995, 0.138, 0.7606], ["Sm", 0.743, 0.0464, 0.9318], ["O", 0.1199, 0.4411, 0.7732], ["Ga", 0.5132, 0.2165, 0.8218], ["Sm", 0.0779, 0.604, 0.8708], ["Sm", 0.5942, 0.9574, 0.8059], ["O", 0.2563, 0.3157, 0.8984], ["O", 0.0876, 0.4493, 0.9109], ["Sm", 0.4914, 0.8075, 0.7433], ["Sm", 0.0169, 0.5325, 0.7352], ["O", 0.6147, 0.4544, 0.9072], ["Sm", 0.7427, 0.5626, 0.8676], ["O", 0.4554, 0.4756, 0.7746], ["Sm", 0.0476, 0.8028, 0.9307], ["O", 0.4409, 0.7289, 0.7922], ["O", 0.6615, 0.0112, 0.7183], ["Sm", 0.1409, 0.0779, 0.8042], ["O", 0.9871, 0.5008, 0.9626], ["O", 0.874, 0.2058, 0.9624], ["O", 0.8686, 0.6773, 0.6541], ["Ga", 0.5972, 0.793, 0.8769], ["O", 0.926, 0.2899, 0.7164], ["O", 0.8375, 0.6579, 0.9574], ["O", 0.9249, 0.0091, 0.7167], ["Sm", 0.6545, 0.1651, 0.8716], ["Sm", 0.9777, 0.7185, 0.8078], ["Sm", 0.3263, 0.4929, 0.9308], ["O", 0.7664, 0.7409, 0.7028], ["O", 0.1768, 0.3634, 0.6557], ["Sm", 0.9367, 0.9623, 0.8687], ["O", 0.6454, 0.3451, 0.9646], ["O", 0.3195, 0.1715, 0.9588], ["O", 0.5238, 0.0131, 0.9567], ["Sm", 0.1368, 0.135, 0.9317], ["O", 0.5492, 0.5396, 0.8465], ["O", 0.6743, 0.8492, 0.9572], ["Sm", 0.7019, 0.531, 0.683], ["O", 0.2264, 0.3108, 0.7116], ["Sm", 0.8464, 0.1051, 0.7487], ["O", 0.9788, 0.9992, 0.6575], ["Sm", 0.8568, 0.8082, 0.7464], ["O", 0.2573, 0.7131, 0.7261], ["O", 0.6913, 0.3456, 0.6583], ["O", 0.8584, 0.24, 0.8545], ["Sm", 0.4991, 0.1856, 0.9363], ["Ga", 0.4663, 0.1292, 0.7593], ["Sm", 0.3745, 0.5166, 0.6825], ["O", 0.7003, 0.8677, 0.7671], ["O", 0.3183, 0.6484, 0.9591], ["Sm", 0.7197, 0.898, 0.6863], ["O", 0.0418, 0.8952, 0.776], ["Sm", 0.3798, 0.8211, 0.9301], ["O", 0.2498, 0.9675, 0.7051], ["Sm", 0.2234, 0.622, 0.8039], ["O", 0.3339, 0.174, 0.8334], ["O", 0.4914, 0.515, 0.9594], ["Sm", 0.6668, 0.6693, 0.9342], ["Sm", 0.3563, 0.1995, 0.7022], ["O", 0.2156, 0.8408, 0.9591], ["O", 0.1932, 0.7596, 0.8354], ["O", 0.7183, 0.2365, 0.9162], ["Sm", 0.7116, 0.217, 0.6934], ["O", 0.045, 0.1534, 0.8395], ["O", 0.4978, 0.0465, 0.8346], ["Sm", 0.0248, 0.8492, 0.6821], ["O", 0.0043, 0.9607, 0.9586], ["O", 0.763, 0.6347, 0.7815], ["Ga", 0.0221, 0.3686, 0.9476], ["O", 0.51, 0.4383, 0.7119], ["O", 0.827, 0.1443, 0.6601], ["Sm", 0.197, 0.8701, 0.7481], ["O", 0.3247, 0.6591, 0.6553], ["O", 0.0478, 0.1734, 0.7778], ["O", 0.922, 0.6196, 0.9009], ["O", 0.1582, 0.3276, 0.9602], ["O", 0.1314, 0.4679, 0.8411], ["O", 0.4694, 0.6706, 0.9043], ["Sm", 0.806, 0.4538, 0.9334], ["O", 0.7544, 0.7722, 0.8892], ["O", 0.9422, 0.1085, 0.9053], ["O", 0.0846, 0.663, 0.7761]]}, "structure_after_r2scan": {"lattice_angstrom": [[9.567, 5.524, 0.0], [-9.567, 5.524, 0.0], [0.0, 0.0, 45.541]], "sites_fractional": [["Ga", 0.9973, 0.4986, 0.609], ["Ga", 0.1665, 0.832, 0.6141], ["Ga", 0.9955, 0.9984, 0.6154], ["Ga", 0.1674, 0.334, 0.6149], ["Ga", 0.3264, 0.6584, 0.6151], ["Ga", 0.328, 0.1645, 0.6173], ["Ga", 0.4996, 0.4975, 0.6143], ["Ga", 0.6637, 0.8294, 0.6057], ["Ga", 0.5014, 0.9999, 0.6185], ["Ga", 0.6614, 0.3278, 0.6164], ["Ga", 0.8393, 0.6659, 0.6143], ["Ga", 0.8257, 0.1624, 0.6176], ["N", 0.1638, 0.6635, 0.5998], ["N", 0.3363, 0.0005, 0.6024], ["N", 0.1613, 0.1644, 0.6013], ["N", 0.3341, 0.4983, 0.6003], ["N", 0.4951, 0.8295, 0.6016], ["N", 0.497, 0.3296, 0.6016], ["N", 0.6705, 0.6652, 0.6005], ["N", 0.8294, 0.0003, 0.6006], ["N", 0.6638, 0.1633, 0.6019], ["N", 0.8284, 0.4936, 0.6004], ["N", 0.0011, 0.8357, 0.6006], ["N", 0.9942, 0.3287, 0.602], ["Ga", 0.1671, 0.6674, 0.5577], ["Ga", 0.3347, 0.0014, 0.5599], ["Ga", 0.1669, 0.1664, 0.5593], ["Ga", 0.3334, 0.4996, 0.5585], ["Ga", 0.4967, 0.8338, 0.5584], ["Ga", 0.4991, 0.3317, 0.5594], ["Ga", 0.6671, 0.6641, 0.5576], ["Ga", 0.8357, 0.0028, 0.558], ["Ga", 0.6661, 0.1661, 0.5597], ["Ga", 0.8312, 0.4984, 0.5581], ["Ga", 0.0007, 0.8344, 0.5587], ["Ga", 0.9992, 0.3313, 0.5588], ["N", 0.0, 0.5, 0.545], ["N", 0.1667, 0.8333, 0.545], ["N", 0.0, 0.0, 0.545], ["N", 0.1667, 0.3333, 0.545], ["N", 0.3333, 0.6667, 0.545], ["N", 0.3333, 0.1667, 0.545], ["N", 0.5, 0.5, 0.545], ["N", 0.6667, 0.8333, 0.545], ["N", 0.5, 0.0, 0.545], ["N", 0.6667, 0.3333, 0.545], ["N", 0.8333, 0.6667, 0.545], ["N", 0.8333, 0.1667, 0.545], ["Ga", 0.0, 0.5, 0.502], ["Ga", 0.1667, 0.8333, 0.502], ["Ga", 0.0, 0.0, 0.502], ["Ga", 0.1667, 0.3333, 0.502], ["Ga", 0.3333, 0.6667, 0.502], ["Ga", 0.3333, 0.1667, 0.502], ["Ga", 0.5, 0.5, 0.502], ["Ga", 0.6667, 0.8333, 0.502], ["Ga", 0.5, 0.0, 0.502], ["Ga", 0.6667, 0.3333, 0.502], ["Ga", 0.8333, 0.6667, 0.502], ["Ga", 0.8333, 0.1667, 0.502], ["N", 0.1667, 0.6667, 0.488], ["N", 0.3333, 1.0, 0.488], ["N", 0.1667, 0.1667, 0.488], ["N", 0.3333, 0.5, 0.488], ["N", 0.5, 0.8333, 0.488], ["N", 0.5, 0.3333, 0.488], ["N", 0.6667, 0.6667, 0.488], ["N", 0.8333, 1.0, 0.488], ["N", 0.6667, 0.1667, 0.488], ["N", 0.8333, 0.5, 0.488], ["N", 0.0, 0.8333, 0.488], ["N", 1.0, 0.3333, 0.488], ["Ga", 0.1667, 0.6667, 0.445], ["Ga", 0.3333, 1.0, 0.445], ["Ga", 0.1667, 0.1667, 0.445], ["Ga", 0.3333, 0.5, 0.445], ["Ga", 0.5, 0.8333, 0.445], ["Ga", 0.5, 0.3333, 0.445], ["Ga", 0.6667, 0.6667, 0.445], ["Ga", 0.8333, 1.0, 0.445], ["Ga", 0.6667, 0.1667, 0.445], ["Ga", 0.8333, 0.5, 0.445], ["Ga", 0.0, 0.8333, 0.445], ["Ga", 1.0, 0.3333, 0.445], ["N", 0.0, 0.5, 0.431], ["N", 0.1667, 0.8333, 0.431], ["N", 0.0, 0.0, 0.431], ["N", 0.1667, 0.3333, 0.431], ["N", 0.3333, 0.6667, 0.431], ["N", 0.3333, 0.1667, 0.431], ["N", 0.5, 0.5, 0.431], ["N", 0.6667, 0.8333, 0.431], ["N", 0.5, 0.0, 0.431], ["N", 0.6667, 0.3333, 0.431], ["N", 0.8333, 0.6667, 0.431], ["N", 0.8333, 0.1667, 0.431], ["Ga", 0.0, 0.5, 0.388], ["Ga", 0.1667, 0.8333, 0.388], ["Ga", 0.0, 0.0, 0.388], ["Ga", 0.1667, 0.3333, 0.388], ["Ga", 0.3333, 0.6667, 0.388], ["Ga", 0.3333, 0.1667, 0.388], ["Ga", 0.5, 0.5, 0.388], ["Ga", 0.6667, 0.8333, 0.388], ["Ga", 0.5, 0.0, 0.388], ["Ga", 0.6667, 0.3333, 0.388], ["Ga", 0.8333, 0.6667, 0.388], ["Ga", 0.8333, 0.1667, 0.388], ["N", 0.1667, 0.6667, 0.3739], ["N", 0.3333, 1.0, 0.3739], ["N", 0.1667, 0.1667, 0.3739], ["N", 0.3333, 0.5, 0.3739], ["N", 0.5, 0.8333, 0.3739], ["N", 0.5, 0.3333, 0.3739], ["N", 0.6667, 0.6667, 0.3739], ["N", 0.8333, 1.0, 0.3739], ["N", 0.6667, 0.1667, 0.3739], ["N", 0.8333, 0.5, 0.3739], ["N", 0.0, 0.8333, 0.3739], ["N", 1.0, 0.3333, 0.3739], ["H", 0.3333, 1.0, 0.3515], ["H", 0.1667, 0.1667, 0.3515], ["H", 0.3333, 0.5, 0.3515], ["H", 0.5, 0.8333, 0.3515], ["H", 0.6667, 0.6667, 0.3515], ["H", 0.6667, 0.1667, 0.3515], ["H", 0.8333, 0.5, 0.3515], ["H", 0.0, 0.8333, 0.3515], ["H", 1.0, 0.3333, 0.3515], ["Ga", 0.0068, 0.511, 0.0052], ["Ga", 0.1805, 0.8391, 0.0006], ["Ga", 0.9928, 0.9883, 0.0], ["Ga", 0.1708, 0.3321, 0.0029], ["Ga", 0.3321, 0.6619, 0.9992], ["Ga", 0.3301, 0.1711, 0.0004], ["Ga", 0.5098, 0.5077, 0.0014], ["Ga", 0.6647, 0.8413, 0.0011], ["Ga", 0.5014, 0.0043, 0.9987], ["Ga", 0.6604, 0.332, 0.0045], ["Ga", 0.8395, 0.6656, 0.0025], ["Ga", 0.8425, 0.1826, 0.0022], ["N", 0.1763, 0.6738, 0.0162], ["N", 0.3406, 0.0103, 0.0144], ["N", 0.1585, 0.1596, 0.0145], ["N", 0.3378, 0.4998, 0.0147], ["N", 0.4953, 0.8341, 0.0138], ["N", 0.4946, 0.3362, 0.0161], ["N", 0.6764, 0.6781, 0.0147], ["N", 0.8357, 0.0079, 0.0137], ["N", 0.6686, 0.1666, 0.015], ["N", 0.8327, 0.4977, 0.0165], ["N", 0.008, 0.8321, 0.0149], ["N", 0.0098, 0.3428, 0.0162], ["Ga", 0.1693, 0.6689, 0.0579], ["Ga", 0.3348, 0.0017, 0.0568], ["Ga", 0.1655, 0.1651, 0.0571], ["Ga", 0.3342, 0.5007, 0.0572], ["Ga", 0.4985, 0.8334, 0.0565], ["Ga", 0.4981, 0.3335, 0.0579], ["Ga", 0.668, 0.6684, 0.0573], ["Ga", 0.834, 0.001, 0.0568], ["Ga", 0.6661, 0.1653, 0.0574], ["Ga", 0.833, 0.4999, 0.0585], ["Ga", 0.0018, 0.8335, 0.0572], ["Ga", 0.0013, 0.3341, 0.0583], ["N", 0.0, 0.5, 0.0711], ["N", 0.1667, 0.8333, 0.0711], ["N", 0.0, 0.0, 0.0711], ["N", 0.1667, 0.3333, 0.0711], ["N", 0.3333, 0.6667, 0.0711], ["N", 0.3333, 0.1667, 0.0711], ["N", 0.5, 0.5, 0.0711], ["N", 0.6667, 0.8333, 0.0711], ["N", 0.5, 0.0, 0.0711], ["N", 0.6667, 0.3333, 0.0711], ["N", 0.8333, 0.6667, 0.0711], ["N", 0.8333, 0.1667, 0.0711], ["Ga", 0.0, 0.5, 0.1141], ["Ga", 0.1667, 0.8333, 0.1141], ["Ga", 0.0, 0.0, 0.1141], ["Ga", 0.1667, 0.3333, 0.1141], ["Ga", 0.3333, 0.6667, 0.1141], ["Ga", 0.3333, 0.1667, 0.1141], ["Ga", 0.5, 0.5, 0.1141], ["Ga", 0.6667, 0.8333, 0.1141], ["Ga", 0.5, 0.0, 0.1141], ["Ga", 0.6667, 0.3333, 0.1141], ["Ga", 0.8333, 0.6667, 0.1141], ["Ga", 0.8333, 0.1667, 0.1141], ["N", 0.1667, 0.6667, 0.1281], ["N", 0.3333, 1.0, 0.1281], ["N", 0.1667, 0.1667, 0.1281], ["N", 0.3333, 0.5, 0.1281], ["N", 0.5, 0.8333, 0.1281], ["N", 0.5, 0.3333, 0.1281], ["N", 0.6667, 0.6667, 0.1281], ["N", 0.8333, 1.0, 0.1281], ["N", 0.6667, 0.1667, 0.1281], ["N", 0.8333, 0.5, 0.1281], ["N", 0.0, 0.8333, 0.1281], ["N", 1.0, 0.3333, 0.1281], ["Ga", 0.1667, 0.6667, 0.1711], ["Ga", 0.3333, 1.0, 0.1711], ["Ga", 0.1667, 0.1667, 0.1711], ["Ga", 0.3333, 0.5, 0.1711], ["Ga", 0.5, 0.8333, 0.1711], ["Ga", 0.5, 0.3333, 0.1711], ["Ga", 0.6667, 0.6667, 0.1711], ["Ga", 0.8333, 1.0, 0.1711], ["Ga", 0.6667, 0.1667, 0.1711], ["Ga", 0.8333, 0.5, 0.1711], ["Ga", 0.0, 0.8333, 0.1711], ["Ga", 1.0, 0.3333, 0.1711], ["N", 0.0, 0.5, 0.1851], ["N", 0.1667, 0.8333, 0.1851], ["N", 0.0, 0.0, 0.1851], ["N", 0.1667, 0.3333, 0.1851], ["N", 0.3333, 0.6667, 0.1851], ["N", 0.3333, 0.1667, 0.1851], ["N", 0.5, 0.5, 0.1851], ["N", 0.6667, 0.8333, 0.1851], ["N", 0.5, 0.0, 0.1851], ["N", 0.6667, 0.3333, 0.1851], ["N", 0.8333, 0.6667, 0.1851], ["N", 0.8333, 0.1667, 0.1851], ["Ga", 0.0, 0.5, 0.2281], ["Ga", 0.1667, 0.8333, 0.2281], ["Ga", 0.0, 0.0, 0.2281], ["Ga", 0.1667, 0.3333, 0.2281], ["Ga", 0.3333, 0.6667, 0.2281], ["Ga", 0.3333, 0.1667, 0.2281], ["Ga", 0.5, 0.5, 0.2281], ["Ga", 0.6667, 0.8333, 0.2281], ["Ga", 0.5, 0.0, 0.2281], ["Ga", 0.6667, 0.3333, 0.2281], ["Ga", 0.8333, 0.6667, 0.2281], ["Ga", 0.8333, 0.1667, 0.2281], ["N", 0.1667, 0.6667, 0.2422], ["N", 0.3333, 1.0, 0.2422], ["N", 0.1667, 0.1667, 0.2422], ["N", 0.3333, 0.5, 0.2422], ["N", 0.5, 0.8333, 0.2422], ["N", 0.5, 0.3333, 0.2422], ["N", 0.6667, 0.6667, 0.2422], ["N", 0.8333, 1.0, 0.2422], ["N", 0.6667, 0.1667, 0.2422], ["N", 0.8333, 0.5, 0.2422], ["N", 0.0, 0.8333, 0.2422], ["N", 1.0, 0.3333, 0.2422], ["H", 0.3333, 1.0, 0.2646], ["H", 0.1667, 0.1667, 0.2646], ["H", 0.3333, 0.5, 0.2646], ["H", 0.5, 0.8333, 0.2646], ["H", 0.6667, 0.6667, 0.2646], ["H", 0.6667, 0.1667, 0.2646], ["H", 0.8333, 0.5, 0.2646], ["H", 0.0, 0.8333, 0.2646], ["H", 1.0, 0.3333, 0.2646], ["O", 0.7471, 0.1336, 0.788], ["O", 0.6347, 0.8217, 0.841], ["Sm", 0.0147, 0.185, 0.6822], ["O", 0.8569, 0.5206, 0.8448], ["Sm", 0.2255, 0.3199, 0.7583], ["O", 0.0543, 0.9381, 0.8982], ["O", 0.565, 0.9386, 0.8994], ["O", 0.4875, 0.7267, 0.6976], ["O", 0.7679, 0.423, 0.7195], ["O", 0.3717, 0.1093, 0.8901], ["O", 0.5733, 0.3035, 0.8505], ["Sm", 0.9481, 0.2539, 0.8112], ["O", 0.5516, 0.2311, 0.7857], ["O", 0.1957, 0.7758, 0.8993], ["Sm", 0.2071, 0.9301, 0.8636], ["Sm", 0.019, 0.2744, 0.8788], ["O", 0.5172, 0.1783, 0.7243], ["Sm", 0.3647, 0.2981, 0.8671], ["O", 0.5228, 0.986, 0.6581], ["Sm", 0.5664, 0.6278, 0.8038], ["O", 0.5228, 0.5251, 0.6532], ["O", 0.9835, 0.87, 0.8374], ["Sm", 0.6021, 0.4051, 0.7531], ["O", 0.3034, 0.1665, 0.6559], ["O", 0.4055, 0.9259, 0.7675], ["O", 0.163, 0.8132, 0.6529], ["Sm", 0.3285, 0.8227, 0.6815], ["O", 0.9746, 0.7044, 0.7217], ["O", 0.2722, 0.1112, 0.7598], ["Sm", 0.7215, 0.0573, 0.9348], ["O", 0.0987, 0.4182, 0.7735], ["Ga", 0.476, 0.1793, 0.8214], ["Sm", 0.0432, 0.5817, 0.8732], ["Sm", 0.578, 0.9403, 0.8071], ["O", 0.212, 0.2946, 0.8998], ["O", 0.0261, 0.4296, 0.9121], ["Sm", 0.473, 0.7874, 0.7427], ["Sm", 0.0001, 0.5045, 0.7338], ["O", 0.5161, 0.4023, 0.9076], ["Sm", 0.6948, 0.516, 0.8743], ["O", 0.4316, 0.4378, 0.7792], ["Sm", 0.0426, 0.7837, 0.9332], ["O", 0.4217, 0.7068, 0.7924], ["O", 0.6377, 0.9904, 0.7169], ["Sm", 0.1045, 0.0444, 0.8035], ["O", 0.0257, 0.534, 0.9651], ["O", 0.8714, 0.2457, 0.9626], ["O", 0.8675, 0.6502, 0.6523], ["Ga", 0.5451, 0.7013, 0.8726], ["O", 0.9117, 0.2711, 0.7148], ["O", 0.8468, 0.6442, 0.9625], ["O", 0.9133, 0.9902, 0.715], ["Sm", 0.6127, 0.1229, 0.8712], ["Sm", 0.9325, 0.6786, 0.8092], ["Sm", 0.3626, 0.47, 0.9323], ["O", 0.753, 0.7331, 0.6969], ["O", 0.1656, 0.3543, 0.6538], ["Sm", 0.866, 0.944, 0.8659], ["O", 0.6326, 0.3324, 0.9658], ["O", 0.3029, 0.1794, 0.9605], ["O", 0.5128, 0.0177, 0.958], ["Sm", 0.1062, 0.1088, 0.9314], ["O", 0.5092, 0.536, 0.8508], ["O", 0.6571, 0.8589, 0.9608], ["Sm", 0.6887, 0.5148, 0.6823], ["O", 0.2086, 0.2974, 0.7109], ["Sm", 0.828, 0.087, 0.7473], ["O", 0.9522, 0.9811, 0.6545], ["Sm", 0.8278, 0.7804, 0.7436], ["O", 0.2356, 0.6825, 0.7255], ["O", 0.6661, 0.3263, 0.656], ["O", 0.8056, 0.1376, 0.8523], ["Sm", 0.4763, 0.19, 0.9337], ["Ga", 0.4364, 0.099, 0.7592], ["Sm", 0.3554, 0.5025, 0.6824], ["O", 0.6807, 0.8453, 0.7679], ["O", 0.3203, 0.626, 0.9596], ["Sm", 0.6983, 0.8887, 0.6809], ["O", 0.0063, 0.8591, 0.7748], ["Sm", 0.3736, 0.8058, 0.9293], ["O", 0.2279, 0.9458, 0.7052], ["Sm", 0.1993, 0.6034, 0.8049], ["O", 0.2976, 0.1356, 0.8303], ["O", 0.541, 0.5434, 0.9622], ["Sm", 0.7198, 0.7213, 0.9402], ["Sm", 0.3336, 0.1806, 0.7021], ["O", 0.2222, 0.8479, 0.9614], ["O", 0.1464, 0.7342, 0.835], ["O", 0.6962, 0.2415, 0.9122], ["Sm", 0.6935, 0.204, 0.6924], ["O", 0.0504, 0.1537, 0.8408], ["O", 0.4546, 0.0089, 0.834], ["Sm", 0.0074, 0.837, 0.6806], ["O", 0.9592, 0.932, 0.9605], ["O", 0.7344, 0.6043, 0.7795], ["Ga", 0.0518, 0.3959, 0.9502], ["O", 0.4922, 0.4262, 0.7137], ["O", 0.8151, 0.141, 0.6575], ["Sm", 0.1689, 0.8413, 0.7486], ["O", 0.3021, 0.645, 0.6538], ["O", 0.0185, 0.149, 0.7775], ["O", 0.8816, 0.5975, 0.9049], ["O", 0.159, 0.3234, 0.9611], ["O", 0.0919, 0.4442, 0.8423], ["O", 0.4107, 0.6434, 0.9002], ["Sm", 0.8204, 0.4346, 0.94], ["O", 0.7131, 0.7338, 0.8904], ["O", 0.9074, 0.0825, 0.9079], ["O", 0.0492, 0.6295, 0.7763]]}, "definitions": "The barrier for holes is the channel's valence edge less the insulator's, and that for electrons is the insulator's conduction edge less the channel's. By our own rule, the glass's valence edge passes over one filled level for every 20 anions, which in oxides usually puts it 0.2 to 0.7 eV under the highest, and with nitrogen can put it further. Its conduction edge passes over up to as many empty levels that are spread over fewer than ten atoms.", "run_times": ["r²SCAN and HSE06 on the channel's crystal in our DFT code (4 atoms): 11 s on 16 vCPUs (Intel Xeon).", "melt, quench and vibrations of the glass with PET-MAD, 6 runs (100 atoms): 1,388 to 3,920 s each on 4 vCPUs (AMD EPYC).", "r²SCAN relaxation of the glass in our DFT code, 6 runs (100 atoms): 283 to 720 s each on 16 vCPUs (Intel Xeon).", "levels of the glass in our DFT code, once with HSE06 and twice with dielectric-dependent PBE0, 6 runs (100 atoms): 407 to 651 s each on 16 vCPUs (Intel Xeon).", "melt and quench of the insulator on the channel with PET-MAD, 10 runs (277 atoms): 1,050 to 1,613 s each on 16 vCPUs (AMD EPYC).", "r²SCAN relaxation of the stack in our DFT code, 10 runs (367 atoms): 584 to 917 s each on 16 vCPUs (Intel Xeon)."]}